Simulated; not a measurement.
{"formula": "HfCoSi2", "space_group": "Immm", "property": "Bader charges", "method": {"name": "r²SCAN, with Bader's analysis of the density", "program": "our DFT code", "known_error": "In our tests on over 100 crystals, our DFT code's and VASP's mean charges of an element differed by 0.01 e in the median, and by about 0.3 e at most, in perchlorates, where our DFT code's match a calculation with all the electrons."}, "notes": ["Sites are numbered by element in the order of the structure's list, and are given only where an element's atoms differ by 0.05 e or more.", "A Bader charge is not an oxidation state: in a salt it's usually smaller, and in an alloy it also counts how the atoms share the space.", "Our own script averages the atoms' charges, and gives any maximum of the density on a bond between two like atoms of a non-metal or metalloid to those atoms.", "Electrons between the atoms, as in an electride, count as an atom's unless the density has a maximum there.", "The values leave out spin–orbit coupling.", "The remaining notes are on the crystal's structure and ground state.", "r²SCAN puts the magnetic metals Cr, Fe and Co too low in energy beside many of their compounds, so one that has been made can seem unstable, most of all where that element is among its competing phases."], "values": {"mean_charges_e": {"Hf": 1.49, "Co": -0.59, "Si": -0.45}, "charges_of_unlike_sites_e": {"Co1": -0.63, "Co2": -0.57, "Si1": -1.0, "Si2": -0.33, "Si3": -0.29, "Si4": -0.37, "Si5": -0.35}, "mean_basin_volumes_Å3": {"Hf": 13.0, "Co": 12.2, "Si": 14.8}}, "structure": {"cell": {"a": 5.083, "b": 7.644, "c": 16.913}, "sites": [["Hf", "4i", 0, 0, 0.1406], ["Hf", "8l", 0, 0.2594, 0.4047], ["Co", "4g", 0, 0.2559, 0], ["Co", "8k", 0.25, 0.25, 0.25], ["Si", "4e", 0.2577, 0, 0], ["Si", "4f", 0.2629, 0.5, 0], ["Si", "4i", 0, 0, 0.296], ["Si", "4j", 0.5, 0, 0.2148], ["Si", "8l", 0, 0.3488, 0.1389]], "relaxed_in": "r²SCAN", "starting_structure": "a guess, made by putting other elements into another crystal's structure, and relaxing or resizing it with learned potentials"}, "ground_state": {"method": "r²SCAN", "program": "our DFT code", "energy_above_hull_meV_per_atom": 41, "magnetic_order": "none"}, "run_times": {"this_property": ["Our DFT code, r²SCAN single point with Bader charges (24 atoms, 320 k-points): 71 s on 16 vCPUs (Intel Xeon)."]}}